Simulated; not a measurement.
{"formula": "AgHfVO5", "space_group": "C2/c", "property": "Seebeck coefficient against doping and temperature", "of": {"carriers": "electrons"}, "method": {"name": "Boltzmann equation at a constant relaxation time, on HSE06's bands with spin–orbit coupling, as our own script fitted them to its levels and r²SCAN's", "program": "The DFT code and BoltzTraP2 26.3.1", "known_error": "In our only tests with gaps over 1 eV in r²SCAN, on three oxides and TiCoSb, whose gaps reach 2.2 eV, it fell short of all 14 measured coefficients, typically by a third."}, "notes": ["BoltzTraP2 interpolated the bands from 179 k-points that symmetry leaves distinct, and misses further points near the edges by about 1 meV.", "Each mass is that of one parabolic band with as many electrons and the same conductivity or Seebeck coefficient.", "The values without an axis are for grains of all orientations side by side. In so low a symmetry the axes are the conductivity's principal ones, which are found anew at each doping and temperature.", "While one sign of carrier conducts, the coefficient depends on how the relaxation time changes with energy, and not on its length. The second set of values has scattering in proportion to the density of states, which in doped crystals missed measurements by more, nearly always falling short, and sometimes had the wrong sign.", "The highest power factor is sought among the dopings of 10¹⁷ to 10²¹ per cm³ that give the coefficient the carriers' own sign, and leave the Fermi level within 0.5 eV of the gap.", "Doping only moves the Fermi level in the static crystal's bands, which is crude at 10²¹ per cm³. Phonon drag and polarons are left out, and whether the crystal can be so doped or so heated isn't calculated.", "The remaining notes are on the crystal's structure and ground state.", "r²SCAN puts Cu's and Ag's filled d levels too high, so such a compound's gap is typically 0.8 to 1.5 eV too narrow, and can close."], "values": {"net_doping_per_cm3": [1e+18, 1e+19, 1e+20, 1e+21], "seebeck_coefficient_microvolt_per_K": {"300 K": [-573, -378, -202, -81], "600 K": [-698, -500, -307, -134], "900 K": [-758, -560, -362, -174]}, "seebeck_coefficient_with_scattering_by_density_of_states_microvolt_per_K": {"300 K": [-482, -286, -109, -10], "600 K": [-599, -402, -209, -48], "900 K": [-672, -474, -277, -94]}, "seebeck_coefficient_by_axis_microvolt_per_K": {"best conducting": {"300 K": [-576, -380, -204, -85], "600 K": [-703, -505, -312, -140], "900 K": [-762, -563, -366, -177]}, "second": {"300 K": [-575, -379, -203, -81], "600 K": [-696, -498, -304, -130], "900 K": [-754, -556, -358, -169]}, "third": {"300 K": [-561, -365, -188, -67], "600 K": [-684, -486, -293, -124], "900 K": [-753, -555, -358, -174]}}, "conductivity_over_relaxation_time_1e18_per_ohm_m_s": {"300 K": [0.019, 0.19, 1.8, 14], "600 K": [0.013, 0.13, 1.3, 9.8], "900 K": [0.0084, 0.084, 0.83, 6.8]}, "conductivity_over_relaxation_time_by_axis_1e18_per_ohm_m_s": {"best conducting": {"300 K": [0.028, 0.28, 2.7, 21], "600 K": [0.02, 0.19, 1.9, 15], "900 K": [0.013, 0.13, 1.3, 11]}, "second": {"300 K": [0.022, 0.22, 2.1, 16], "600 K": [0.015, 0.15, 1.5, 11], "900 K": [0.0096, 0.096, 0.94, 7.7]}, "third": {"300 K": [0.0078, 0.077, 0.71, 4.4], "600 K": [0.0047, 0.047, 0.45, 3.1], "900 K": [0.0029, 0.029, 0.28, 2.2]}}, "fermi_level_above_the_conduction_band_bottom_eV": {"300 K": [-0.1, -0.04, 0.03, 0.14], "600 K": [-0.29, -0.17, -0.04, 0.1], "900 K": [-0.51, -0.33, -0.15, 0.05]}, "conductivity_mass_in_electron_masses": {"300 K": [1.5, 1.5, 1.5, 2.0], "600 K": [2.1, 2.1, 2.2, 2.9], "900 K": [3.3, 3.3, 3.4, 4.1]}, "seebeck_mass_in_electron_masses": {"300 K": [1.9, 1.9, 2.1, 2.8], "600 K": [2.4, 2.4, 2.5, 2.6], "900 K": [2.6, 2.6, 2.6, 2.5]}, "highest_power_factor_over_relaxation_time_1e10_W_per_m_K2_s": {"300 K": 10, "600 K": 19, "900 K": 21}, "doping_at_that_power_factor_per_cm3": {"300 K": 5e+20, "600 K": 6e+20, "900 K": 8e+20}, "seebeck_coefficient_at_that_power_factor_microvolt_per_K": {"300 K": -113, "600 K": -172, "900 K": -189}, "gap_of_these_bands_eV": 3.44}, "structure": {"cell": {"a": 7.378, "b": 8.883, "c": 7.685, "beta": 115.1}, "sites": [["Ag", "4e", 0, 0.3214, 0.25], ["Hf", "4a", 0, 0, 0], ["V", "4e", 0, 0.6659, 0.25], ["O", "4e", 0, 0.0713, 0.25], ["O", "8f", 0.0748, 0.2202, 0.6141], ["O", "8f", 0.1947, 0.4461, 0.8965]], "relaxed_in": "r²SCAN", "starting_structure": "a calculated one from the Alexandria database"}, "ground_state": {"method": "r²SCAN", "program": "dft", "energy_above_hull_meV_per_atom": 33, "magnetic_order": "none"}, "notes_on_the_results": {"notes": ["The bands are r²SCAN's, corrected by a fit to HSE06's own levels at 38 k-points. Near the edges the fit misses a point that is left out of it by about 4 meV, on average.", "The bands have a gap of 3.44 eV, against a gap of 2.22 eV in r²SCAN with spin–orbit coupling.", "Within 0.3 eV of their bottom, the conduction bands have minima at the zone-boundary point k = (0, 1, 0) (one valley), at Γ (one valley, 0.06 eV higher), at the zone-boundary point k = (0.5, 0.5, 0) (2 valleys, 0.21 eV higher) and at the zone-boundary point k = (0, 0, 0.5) (one valley, 0.22 eV higher). Here k is in the reciprocal axes of the conventional cell. Valleys with a barrier of under 15 meV between them count as one."]}, "run_times": {"this_property": ["r²SCAN+SOC single point with band energies, 5 runs (16 atoms, 45 k-points): from 18 s (bands at 8 k-points) to 51 s (bands at 48 k-points) on 16 vCPUs, summing to 3.1 min.", "Gaussian-process model of a hybrid's correction to the bands, 3 runs: 2 s each on 4 vCPUs (AMD EPYC), summing to 6 s.", "HSE06+SOC single point with band energies, 3 runs (16 atoms, 18 k-points, light settings): from 2.7 min (bands at 9 k-points) to 3.7 min (bands at 12 k-points) on 16 vCPUs (Intel Xeon), summing to 9.6 min.", "BoltzTraP2, band interpolation and Boltzmann transport (16 atoms, 13 bands, 179 irreducible k-points): 6 s on 4 vCPUs (AMD EPYC).", "BoltzTraP2, band interpolation and search for valleys (16 atoms, 13 bands, 179 irreducible k-points): 2 s on 4 vCPUs (AMD EPYC).", "Together these used 3.4 vCPU-hours."]}}